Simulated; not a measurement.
{"formula": "Eu3In2P4", "space_group": "Pnnm", "property": "relaxed structure and ground state", "method": {"name": "r²SCANh", "program": "dft", "in_general": "The crystal is relaxed with density functional theory in a plane-wave PAW code, using r²SCANh, a hybrid of r²SCAN with a tenth of exact exchange, with spin. DFT starts from a learned potential's guess (PET-MAD or PET-OMat) where that lies near the starting structure, and from the starting structure too where the guess goes far. A few collinear magnetic orders are tried wherever a moment survives, and the relaxation keeps the starting symmetry unless such an order lowers it. All this is at 0 K, for perfectly ordered crystals, without zero-point energy, spin–orbit coupling, a Hubbard U or long-range dispersion forces. Here r²SCAN relaxes each crystal first and searches its magnetic orders. r²SCANh then relaxes it again on a coarser k-mesh, and its energy is corrected to the usual mesh by the change that r²SCAN shows between the two. That leaves an error of about 2 meV per atom in an insulator, and up to 20 in a metal. Where both functionals give a crystal no moments and a gap of over 0.15 eV, and r²SCAN shows that the coarser mesh displaces its structure, that is corrected in the same way."}, "notes": ["Eu's 4f electrons are in the valence. Functionals often place such levels poorly, and we haven't tested r²SCANh on them.", "r²SCANh began from r²SCAN's result, and ran on a coarser k-mesh. Its energy is corrected to the usual mesh by the change that r²SCAN shows between the two, which in a metal leaves it uncertain by 5 to 20 meV per atom."], "structure": {"cell": {"a": 6.735, "b": 16.067, "c": 4.276}, "sites": [["Eu", "2a", 0, 0, 0], ["Eu", "4g", 0.2933, 0.1985, 0], ["In", "4g", 0.1368, 0.4134, 0], ["P", "4g", 0.2408, 0.8322, 0], ["P", "4g", 0.2428, 0.5686, 0]], "relaxed_in": "r²SCANh", "starting_structure": "a measured one from the Crystallography Open Database", "before_relaxation": {"space_group": "Pnnm", "cell": {"a": 6.699, "b": 16.097, "c": 4.271}, "sites": [["Eu", "2a", 0, 0, 0], ["Eu", "4g", 0.2901, 0.1985, 0], ["In", "4g", 0.1376, 0.4138, 0], ["P", "4g", 0.2395, 0.8324, 0], ["P", "4g", 0.2425, 0.5687, 0]]}}, "values": {"volume_Å3_per_atom": 25.71, "density_g_per_cm3": 5.81, "formation_energy_eV_per_atom": -1.054, "band_gap_eV": 0.0, "magnetic_order": "ferromagnetic", "net_spin_moment_μB_per_formula_unit": 21.0, "largest_atomic_spin_moment_μB": 6.88}, "measured": ["Measured at 90 K: a = 6.699 Å, b = 16.097 Å and c = 4.271 Å (Jiang et al., Inorganic Chemistry, 2005; COD 4309280). The relaxed volume is 0.5% larger. In the measured cell, the relaxed fractional coordinates put every atom within 0.03 Å of its measured place."], "notes_on_the_results": {"notes": ["Relaxed Eu₃In₂P₄: space group Pnnm, 18 atoms in the primitive cell, 25.71 Å³ per atom, 5.81 g/cm³", "Neighbours: Eu1 has 6 P (4 at 2.96 and 2 at 3.15 Å), 4 In at 3.53 Å and 2 Eu at 3.75 Å [EuP₆ octahedron]. Eu2 has 6 P (5 at 3.00 to 3.18 and 1 at 3.63 Å), 3 In (1 at 3.61 and 2 at 3.63 Å) and 1 Eu at 3.75 Å [EuP₆ octahedron, uneven bonds, angles 80 to 101°]. In has 4 P (1 at 2.57, 1 at 2.60 and 2 at 2.64 Å), 1 In at 3.34 Å and 5 Eu (2 at 3.53, 1 at 3.61 and 2 at 3.63 Å) [InP₄ tetrahedron, angles 100 to 113°]. P1 has 2 In at 2.64 Å (108° apart) and 5 Eu (4 at 3.04 to 3.18 and 1 at 3.63 Å). P2 has 2 In at 2.57 and 2.60 Å (80° apart) and 4 Eu (2 at 2.96 and 2 at 3.00 Å).", "Formation energy: −1.054 eV per atom, from distorted bcc Eu (space group Cmme, antiferromagnetic in the lowest state that our search found in r²SCANh), tetragonal In (space group I4/mmm) and black P (space group Cmce; measured enthalpies usually start from red P or else from white P, which lies higher).", "Magnetism: undecided, since r²SCANh can't rank its best parallel and opposed orders. The results here are for the one that is ferromagnetic, with a net moment of 21.00 μB per formula unit (μ₀M = 1.058 T). The moments within atomic spheres, whose radii are about 0.4 of each atom's shortest bond and so grow with it, are Eu1 6.83, Eu2 6.88, P1 −0.04, P2 −0.05 μB. r²SCAN searched the magnetic orders from nine collinear starts, and its best with opposed spins was then relaxed in r²SCANh too. In r²SCANh that lies 6.0 meV per Eu above parallel spins, give or take 60 on these k-meshes, which is too little to rank them. The order that can't be ranked against this one has a net moment. In r²SCAN itself, the best order with opposed spins lies 8.9 meV per Eu above parallel spins.", "r²SCAN had relaxed the crystal to 25.28 Å³ per atom.", "Band gap (r²SCANh): none, so it is a metal. The run keeps the crystal's symmetry, so it would miss a gap that needs orbitals or charges to order."]}, "run_times": {"this_calculation": ["r²SCAN single point, 3 runs (18 atoms, 24 k-points, spin-polarised): 21 to 62 s each on 4 vCPUs, summing to 1.8 min.", "r²SCAN single point, 15 runs (spin-polarised): from 11 s (18 atoms, 80 k-points, light settings) to 59 s (18 atoms, 192 k-points) on 16 vCPUs, summing to 6.7 min.", "r²SCAN relaxation (18 atoms, 84 k-points, spin-polarised, 5 steps): 49 s on 16 vCPUs (AMD EPYC).", "r²SCANh single point, 2 runs (18 atoms, 24 k-points, spin-polarised): 2.7 to 2.8 min each on 16 vCPUs (AMD EPYC).", "PBEsol+U single point, 4 runs (18 atoms, 8 k-points, spin-polarised): 9 to 10 s each on 4 vCPUs (AMD EPYC), summing to 38 s.", "PBEsol+U search for the lowest filling of the orbitals, 2 runs (18 atoms, 8 k-points, spin-polarised, light settings): 37 to 43 s each on 4 vCPUs (AMD EPYC).", "r²SCANh single point, 2 runs (18 atoms, 24 k-points, spin-polarised): 11 to 14 min each on 16 vCPUs.", "r²SCANh relaxation (18 atoms, 24 k-points, spin-polarised, 6 steps): 53 min on 16 vCPUs (Intel Xeon).", "r²SCANh relaxation (18 atoms, 24 k-points, spin-polarised, 6 steps): 6.0 min on 16 vCPUs (Intel Xeon).", "Together these used 26 vCPU-hours."]}}